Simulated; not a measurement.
{"formula": "Y2RuPd", "space_group": "P4/mmm", "property": "relaxed structure and formation energy", "method": {"name": "r²SCAN", "program": "dft", "known_error": "On alloys and other crystals with few anions or none in our tests, it missed measured formation enthalpies by 0.05 eV per atom and volumes by 1.5% on average. Its competing phases and elements may have used any of our builds. Put on one zero, their energies agreed within 0.13 meV per atom in nine of ten, but about one magnetic run in fifty ended in another state."}, "notes": ["A learned potential took the relaxation's first steps, and DFT finished it. No distortion of lower symmetry was looked for, except any that an order of spins or orbitals brings, so the crystal may be unstable against one.", "The hull is built from a list of measured and predicted phases of these elements, in the same method. Most of those were relaxed by a learned potential and then loosely by DFT, which in a few left the potential's cell as it was.", "In our tests the cohesive energies of 22 transition metals missed by 0.4 eV per atom on average, and a compound carries its elements' errors in proportion.", "The states at the Fermi level are averaged over about 0.1 eV.", "The formation energy is relative to hcp Y (ferromagnetic in r²SCAN, unlike the real metal; the moments lower that metal by about 40 meV per Y atom), hcp Ru and fcc Pd (ferromagnetic in r²SCAN, unlike the real metal; the moments lower that metal by about 10 meV per Pd atom)."], "values": {"formation_energy_eV_per_atom": -0.622, "energy_above_hull_meV_per_atom": 43, "cohesive_energy_eV_per_atom": 5.28, "band_gap_eV": 0.0, "states_at_fermi_level_per_eV_per_atom": 0.46, "unenhanced_sommerfeld_coefficient_mJ_per_K2_per_mol_of_atoms": 1.09, "density_g_per_cm3": 7.85, "volume_Å3_per_atom": 20.37, "magnetic_order": "none", "dimensions_of_bonding": 3, "is_polar": false, "nearest_neighbours_Å": {"Y–Pd": 2.98, "Y–Ru": 2.98}, "neighbours": {"Y": "4 Ru at 2.98 Å, 4 Pd at 2.98 Å and 6 Y (4 at 3.43 and 2 at 3.46 Å)", "Ru": "8 Y at 2.98 Å, 4 Pd at 3.43 Å and 2 Ru at 3.46 Å", "Pd": "8 Y at 2.98 Å, 4 Ru at 3.43 Å and 2 Pd at 3.46 Å"}, "lowest_mixture_of_other_formulas": [{"formula": "Y3Ru2Pd", "space_group": "P4/mmm", "share_of_atoms": 0.75, "formation_energy_eV_per_atom": -0.55, "structure_is_from": "OQMD"}, {"formula": "YPd", "space_group": "Cmcm", "share_of_atoms": 0.25, "formation_energy_eV_per_atom": -0.921, "structure_is_from": "the Materials Project"}], "energy_above_that_mixture_meV_per_atom": 20}, "structure": {"cell": {"a": 4.855, "c": 3.457}, "sites": [["Y", "2e", 0, 0.5, 0.5], ["Ru", "1a", 0, 0, 0], ["Pd", "1c", 0.5, 0.5, 0]], "relaxed_in": "r²SCAN", "before_relaxation": {"source": "a calculated one from the Open Quantum Materials Database", "space_group": "P4/mmm", "cell": {"a": 4.884, "c": 3.461}, "sites": [["Y", "2e", 0, 0.5, 0.5], ["Ru", "1a", 0, 0, 0], ["Pd", "1c", 0.5, 0.5, 0]]}}, "notes_on_the_results": {"notes": ["The crystal lies 43 meV per atom above another structure of this formula, one from OQMD in space group P4/mmm too but with its atoms arranged differently. That structure has a formation energy of −0.666 eV per atom and 20.4 Å³ per atom, and is listed with 4 atoms in its primitive cell. On its own mesh of k-points, that structure's gap is zero in r²SCAN.", "No lower state came from starting with parallel or opposed spins."]}, "run_times": {"relaxation_and_ground_state": ["The learned potential PET-MAD, first guess at the structure, which DFT may not use (4 atoms): 13 s on 4 vCPUs (Intel Xeon).", "r²SCAN single point, 10 runs: from 7 s (4 atoms, 350 k-points, light settings) to 26 s (8 atoms, 192 k-points, spin-polarised, light settings) on 4 vCPUs (Intel Xeon), summing to 2.6 min.", "r²SCAN relaxation (4 atoms, 448 k-points, 4 steps): 14 s on 4 vCPUs (Intel Xeon).", "r²SCAN relaxation (4 atoms, 2,560 k-points, 5 steps): 18 s on 16 vCPUs (Intel Xeon).", "r²SCAN single point with band energies (4 atoms, 512 k-points, bands at 250 k-points): 15 s on 4 vCPUs (Intel Xeon).", "Together these used 18 vCPU-minutes."]}}